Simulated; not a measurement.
{"formula": "TlCdCrF6", "space_group": "Imma", "property": "Bader charges", "method": {"name": "r²SCAN+U (U = 1 eV on Cr), with Bader's analysis of the density", "program": "our DFT code", "known_error": "In our tests on over 100 crystals, our DFT code's and VASP's mean charges of an element differed by 0.01 e in the median, and by about 0.3 e at most, in perchlorates, where our DFT code's match a calculation with all the electrons."}, "notes": ["A Bader charge is not an oxidation state: in a salt it's usually smaller, and in an alloy it also counts how the atoms share the space.", "Our own script averages the atoms' charges, and gives any maximum of the density on a bond between two like atoms of a non-metal or metalloid to those atoms.", "The values leave out spin–orbit coupling.", "The remaining notes are on the crystal's structure and ground state.", "In our tests on five chlorides and bromides, the gap in r²SCAN with a U was up to 1.5 eV too narrow. We have tested no fluoride, whose gap may be several eV too narrow.", "r²SCAN+U can choose the wrong magnetic order, or give one to a crystal that really has none."], "structure": {"cell": {"a": 7.352, "b": 7.453, "c": 10.123}, "sites": [["Tl", "4e", 0, 0.25, 0.5993], ["Cd", "4a", 0, 0, 0], ["Cr", "4c", 0.25, 0.25, 0.25], ["F", "4e", 0, 0.25, 0.2033], ["F", "4e", 0, 0.25, 0.8942], ["F", "16j", 0.2299, 0.0704, 0.3821]], "relaxed_in": "r²SCAN+U (U = 1 eV on Cr)", "starting_structure": "a calculated one from the Alexandria database"}, "values": {"mean_charges_e": {"Tl": 0.92, "Cd": 1.52, "Cr": 2.06, "F": -0.75}, "mean_basin_volumes_Å3": {"Tl": 31.2, "Cd": 14.4, "Cr": 7.4, "F": 14.3}}, "ground_state": {"method": "r²SCAN+U", "program": "our DFT code", "energy_above_hull_meV_per_atom": 29, "magnetic_order": "antiferromagnetic"}, "run_times": {"this_property": ["Our DFT code, r²SCAN+U single point with Bader charges (18 atoms, 5×5×5 k-mesh, spin-polarised): 58 s on 16 vCPUs (Intel Xeon)."]}}